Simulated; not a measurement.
{"formula": "Ag2GaAlSe4", "space_group": "I-4", "property": "point defect", "of": {"defect": "Pr on Ag's site", "site": ["Ag", "2a", 0, 0, 0]}, "method": {"name": "r²SCAN+rVV10 supercell at one k-point, searched from several starting structures in PBEsol, corrected for its size, and set against HSE06's band edges, with the 4f electrons of Pr held in the core, as many as Pr³⁺ has", "program": "VASP 6.6.1, with our DFT code for the band edges and the permittivity, and pydefect 0.10.1 for the correction", "known_error": "This sort of defect wasn't checked systematically, but donors' levels deeper than 0.1 eV were 0.4 eV from measured ones on average, and anion vacancies' 0.6 eV; any level at which the 4f shell of Pr gains or loses an electron is missing, and so is any charge that needs one; formation energies were 0.5 eV off for Schottky and Frenkel pairs, nearly all in halides, and a like calculation of neutral oxygen vacancies was 0.8 eV off."}, "notes": ["Charges from +2 to 0 were calculated, in a supercell of 48 atoms whose images lie 10.9 Å apart. There, at one mean-value k-point, away from Γ, VASP relaxed 13 defect structures with PBEsol, and then, with r²SCAN+rVV10, the best at each charge that the defect held. A relaxation stops, often at its first step in the second functional, once it is predicted to gain under 4 meV more in the first or 8 meV in the second, and that gain is counted. One that runs out of steps may have up to 50 meV left. The size correction (after Kumagai and Oba) uses a static permittivity of 9.2 to 9.4 by axis. Of two sites it is on the one that is lowest at a charge of +2, by 0.04 eV in PBEsol. Its other charges were started only there, and on another site its levels may differ.", "Only the nearest neighbours are listed, so longer bonds may be left out.", "The remaining notes are on the crystal's structure and ground state.", "r²SCAN+rVV10 puts Cu's and Ag's filled d levels too high, so such a compound's gap is typically 0.6 to 1.1 eV too narrow, and can close."], "caution": "Some of these results are doubtful; see the notes after them.", "values": {"stable_charges": null, "transition_levels": null, "formation_energy_with_fermi_level_at_valence_band_top_eV": null, "formation_energy_with_fermi_level_in_mid_gap_eV": null}, "structure": {"cell": {"a": 5.985, "c": 10.886}, "sites": [["Ag", "2a", 0, 0, 0], ["Ag", "2c", 0, 0.5, 0.25], ["Ga", "2b", 0, 0, 0.5], ["Al", "2d", 0, 0.5, 0.75], ["Se", "8g", 0.2163, 0.2509, 0.6259]], "relaxed_in": "r²SCAN+rVV10", "starting_structure": "a calculated one from the Open Quantum Materials Database"}, "ground_state": {"method": "r²SCAN+rVV10", "program": "our DFT code", "energy_above_hull_meV_per_atom": 1, "magnetic_order": "none"}, "notes_on_the_results": {"notes": ["The band edges are HSE06's, by our DFT code, 1.9 eV apart. Aligned by the mean electrostatic potential, HSE06's valence-band top lies 0.38 eV below r²SCAN+rVV10's, and its conduction-band bottom 0.23 eV above r²SCAN+rVV10's, whose gap is 1.27 eV with the supercell's settings. Unless it is said below, a deep level stays put while those edges move, so its depth changes by that edge's shift.", "The defect's levels aren't settled, since at a charge of 0 the whole cell rearranged. Started from the same rearrangement, the perfect supercell gains nothing that matters in PBEsol, so the rearrangement is the defect's own, and reaches too far for this cell.", "The study goes on without counting those runs of the defect, so none of the numbers below is settled. That leaves no calculated state at a charge of 0, though one there may be stable. It may lie far lower, so any formation energy below may be far too high, and any charge beyond those that were calculated is a guess. As the Fermi level rises through the gap, the defect's charge goes from +2 to +1, then 0. (+2/+1) lies 1.46 eV above the valence-band top and 0.43 eV below the conduction-band bottom. (+1/0) isn't settled: at a charge of 0, a state that holds its electron may be missing. It isn't known whether the defect can turn negative.", "At a charge of +2, it has 4 Se at 2.86 Å, where Ag had 4 Se at 2.64 Å. At a charge of +1, with one unpaired electron and 49% of the atoms' spin on one Pr, it has 6 Se at 2.84 to 3.27 Å, where Ag had 4 Se at 2.64 Å, and lies 1.0 Å off the site.", "Formation energy, not settled: 2.17 eV with the Fermi level in mid-gap (0.28 eV at the valence-band top and 3.60 eV or less at the conduction-band bottom), under the conditions of growth that favour the defect most, with chemical potentials, counted from the elements at 0 K, of −4.65 eV for Pr and 0.00 eV for Ag, in equilibrium with elemental Ag, solid AgAlSe₂ from the Materials Project, solid AgGaSe₂ from the Materials Project, solid Ga₂Se₃ from the Materials Project and solid Pr₉Al₅Se₂₁ from the Materials Project. These energies put the crystal 1 meV per atom above its competing phases of other formulas, which is within the functional's error, so it is taken as level with them, which narrows the chemical potentials' range or fixes them.", "At a charge of +1 the defect can capture a hole from the valence-band top, which frees 1.46 eV. Its luminescence isn't settled, since its levels aren't, so these numbers are only for information. The atoms then move, by 18.4 amu^½ Å in mass-weighted distance, and give 0.18 eV to phonons, so the emission peaks at 1.27 eV. Of that relaxation, 0.05 eV is the correction for the cell's size, mostly for the ions' polarisation beyond it. The motion and its forces are only those within the cell. By the forces that set off that motion, the phonons' mean energy is 22 meV, and so the Huang–Rhys factor is 8.3. That makes the band 0.15 eV wide at half its height in the cold, and 0.24 eV at 300 K. The two states' parabolas cross 2.2 eV up, which is the classical barrier to capture without light. Any error in HSE06's gap passes into these energies.", "At a charge of 0 at least one starting structure didn't settle, or rearranged the whole cell, and is left out. The 4f electrons of Pr are held in the core, so any band edge, level or trapping that they would bring is left out.", "These further numbers aren't settled. A state at a charge of 0 isn't counted, since the whole cell rearranged. If it is counted, then by r²SCAN+rVV10's own states, at +2, +1 and 0, (+1/0) lies 0.22 eV below the conduction-band bottom."]}, "run_times": {"this_property": ["Our DFT code, r²SCAN single point, 2 runs (8 atoms): 8 s (4×4×4 k-mesh) and 15 s (200 k-points) on 4 vCPUs (AMD EPYC).", "Our DFT code, r²SCAN single point with band energies, 3 runs (8 atoms): from 9 s (4×4×4 k-mesh, bands at 3 k-points) to 21 s (4×4×4 k-mesh, bands at 62 k-points) on 4 vCPUs (AMD EPYC), summing to 40 s.", "Our DFT code, HSE06 single point with band energies (8 atoms, 75 k-points, bands at 2 k-points): 57 s on 16 vCPUs (AMD EPYC).", "Our DFT code, r²SCAN DFPT Γ-point phonons, permittivity and Born charges with their ground state (8 atoms, 128 k-points, further k-points of its own for the field's response): 78 s on 16 vCPUs (AMD EPYC).", "pydefect, finite-size charge corrections, 13 runs: 2 to 3 s each on 4 vCPUs, summing to 27 s.", "Its runs, timed or not, include those on the perfect crystal, and any on an element, but not those behind its hull of competing phases."]}}